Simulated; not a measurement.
{"formula": "Tb3In5S12", "space_group": "P2_1/m", "property": "orbital make-up of the electronic states", "method": {"name": "r²SCAN, with Löwdin's projections of the states", "program": "our DFT code", "known_error": "In our tests on 61 crystals, our DFT code and VASP agreed within 0.05 eV on a centre and 1 point on a share nine times in ten, but another choice of orbitals often changes a share by 10 to 60% of itself, and typically moves a centre by 0.1 eV, or by 0.3 for an early metal's d and 0.7 for a metal's p."}, "notes": ["Our DFT code projects the states on free atoms' orbitals, made orthogonal by Löwdin's method, and our own script averages over energy, so counts and shares are approximate.", "A shell's centre is the mean energy of the middle 80% of its filled states, over all its element's atoms, and its marks are the means around their 10% and 90% points. Its count includes its share of the bonds, so a formally empty shell has one too.", "Energies are from the valence-band top, and states are counted down to −17 eV. A shell may have gaps between its marks, so its centre is a mean and needn't be a level. Weight in a distant band can pull a mark far out, and the centre too.", "The shares of the highest filled and the lowest empty state are means over any states that are degenerate with them. Those within 0.3 eV can differ, since a flatter band nearby can outweigh that state.", "The rest of the states lies in shells that aren't named, such as most elements' outer s, or in no orbital, as between the atoms. Most metals' empty p shells aren't projected on, so their neighbours' counts and shares take in part of that weight.", "The d shell of Tb is wide enough to take in part of the neighbours' states, so its weight in the filled states can be too high.", "These states are calculated without spin–orbit coupling, which would split In 5p.", "The remaining notes are on the crystal's structure and ground state.", "Tb is calculated as trivalent, with its 4f electrons held in the core, so their moment and levels are left out. Its PAW file is pslibrary's, regenerated with an added f projector that was set by agreement with VASP.", "The gap in r²SCAN is typically 20 to 30% too narrow, by our tests."], "structure": {"cell": {"a": 10.963, "b": 3.893, "c": 21.336, "beta": 96.05}, "sites": [["Tb", "2e", 0.0288, 0.25, 0.412], ["Tb", "2e", 0.7131, 0.25, 0.7148], ["Tb", "2e", 0.914, 0.25, 0.2348], ["In", "2e", 0.2399, 0.25, 0.9413], ["In", "2e", 0.3512, 0.25, 0.6667], ["In", "2e", 0.5443, 0.25, 0.1744], ["In", "2e", 0.6506, 0.25, 0.527], ["In", "2e", 0.8339, 0.25, 0.8859], ["S", "2e", 0.0603, 0.25, 0.8596], ["S", "2e", 0.1354, 0.25, 0.038], ["S", "2e", 0.1643, 0.25, 0.2103], ["S", "2e", 0.2789, 0.25, 0.3876], ["S", "2e", 0.2919, 0.25, 0.7828], ["S", "2e", 0.4215, 0.25, 0.5526], ["S", "2e", 0.4866, 0.25, 0.2901], ["S", "2e", 0.6074, 0.25, 0.8422], ["S", "2e", 0.6205, 0.25, 0.0623], ["S", "2e", 0.7979, 0.25, 0.349], ["S", "2e", 0.8752, 0.25, 0.5085], ["S", "2e", 0.9635, 0.25, 0.6843]], "relaxed_in": "r²SCAN", "starting_structure": "a measured one from the Crystallography Open Database"}, "values": {"filled_shells": {"Tb 5d": {"electrons_per_atom": 1.8, "centre_eV": null, "lower_mark_eV": null, "upper_mark_eV": -0.8}, "In 5s": {"electrons_per_atom": 0.9, "centre_eV": -6.11, "lower_mark_eV": -12.6, "upper_mark_eV": -3.3}, "In 5p": {"electrons_per_atom": 1.5, "centre_eV": null, "lower_mark_eV": null, "upper_mark_eV": -1.7}, "S 3p": {"electrons_per_atom": 4.7, "centre_eV": -2.14, "lower_mark_eV": -4.6, "upper_mark_eV": -0.6}}, "shares_within_0.3_eV_of_the_valence_band_top_percent": {"S 3p": 92, "Tb 5d": 3, "In 5p": 1, "In 5s": 1, "the rest": 3}, "shares_within_0.3_eV_of_the_conduction_band_bottom_percent": {"Tb 5d": 36, "In 5s": 29, "S 3p": 21, "In 5p": 3, "the rest": 11}, "shares_of_the_highest_filled_state_percent": {"S 3p": 94, "In 5p": 1, "Tb 5d": 1, "In 5s": 1, "the rest": 3}, "shares_of_the_lowest_empty_state_percent": {"Tb 5d": 44, "In 5s": 26, "S 3p": 14, "In 5p": 3, "the rest": 12}}, "ground_state": {"method": "r²SCAN", "program": "our DFT code", "energy_above_hull_meV_per_atom": 6, "magnetic_order_without_4f_moments": "none"}, "notes_on_the_results": {"notes": ["Part of Tb 5d lies far down, among the s bands, which pull its lower mark down to −11.6 eV, and can pull its centre too, which comes out at −3.37 eV, so neither is given as a value.", "Part of In 5p lies far down, among the s bands, which pull its lower mark down to −12.6 eV, and can pull its centre too, which comes out at −5.90 eV, so neither is given as a value."]}, "run_times": {"this_property": ["Our DFT code, r²SCAN single point with density of states (40 atoms, 63 k-points, 210-point k-mesh for the density of states): 4.8 min on 16 vCPUs (AMD EPYC)."]}}